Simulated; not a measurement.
{"material": "amorphous SiO₂/largely crystalline HfO₂ with an oxide layer of 75% Nb and 25% Sn", "family": "dipole layers between amorphous silica and largely crystalline hafnia", "design": {"dopant": "Nb", "codopant": "Sn", "share": 25}, "added_cations_1e14_per_cm2": {"Nb": 5.44, "Sn": 1.81}, "method": "Learned potentials made this structure. NEP89 quenched the two films, and PET-MAD relaxed them, and then, with every mass set to 25 u, melted the middle of the stack at 5000 K, held it at 3200 K for 4.5 ps, cooled it to 1400 K in 9 ps and then to 100 K, and relaxed it. r²SCAN at 500 eV (PAW, Γ point, dipole correction) then relaxed it for up to 12 steps, towards 0.12 eV/Å. Atoms tagged 0 stayed where the potentials put them, and those tagged 2 moved as one body. The undoped stacks' and crystalline oxides' values were calculated beforehand in the DFT code, with the same PAW files. A threshold shift is the vacuum step of a blank, which is the same stack with a layer of HfO₂, less this stack's.", "check_against_measurements": "This method missed its check: for six elements, differences between mean shifts were 0.32 V off, where 0.25 was allowed and predicting no change gives 0.44. That supports a large change's direction, and not its size. The other quantities are unchecked. No measured shift was compared for Nb. No measured shift was compared for Sn.", "limits": "There is no silicon channel, gate metal or fixed charge, and the layer was put at the interface by hand. The potentials have no explicit long-range electrostatics. PET-MAD's energies favour large dipoles more than r²SCAN's do, so it probably exaggerates differences between layers. The slab's free faces can set its gap. The melt's height is fixed by an assumed volume for each oxide, which the added thickness mostly repeats.", "note": "This is one small glass. Its step scatters from glass to glass by 0.6 to 1.2 V, depending on the layer, so only the mean of many is a prediction. A state's shares are as the DFT code divides it among the atoms, and another division would give other shares.", "zero_of_the_shifts": "The blank only adds HfO₂ to HfO₂, which should shift nothing, yet its vacuum step lies 0.26 ± 0.05 V from that of the stack with no layer, for an unknown cause. So the zero of these shifts is unsure by about that much, and those from the blank were mostly more negative than the measured ones. This layer's mean shift is negative from the blank and positive from the stack with no layer, so the calculation doesn't show which way it moves a threshold.", "threshold_shift_of_all_cells_V": {"mean": -0.261, "standard_error": 0.077, "cells": 123, "mean_from_the_stack_with_no_layer": 0.012}, "r2SCAN": {"vacuum_step_hafnia_less_silica_eV": -2.256, "slab_gap_eV": 3.239, "highest_filled_state_shares": {"O": 0.96, "Si": 0.03, "Hf": 0.0, "Nb": 0.01, "Sn": 0.0}, "lowest_empty_state_shares": {"O": 0.31, "Si": 0.0, "Hf": 0.05, "Nb": 0.64, "Sn": 0.0}, "threshold_shift_V": 0.829, "largest_force_left_eV_per_angstrom": 0.065, "dopants": {"Nb": {"effective_coordination_number": 5.0, "oxygen_bond_angstrom": 1.932, "share_of_its_oxygens_on_Si": 0.15, "share_of_its_oxygens_on_Hf": 0.67}, "Sn": {"effective_coordination_number": 4.38, "oxygen_bond_angstrom": 1.985, "share_of_its_oxygens_on_Si": 0.56, "share_of_its_oxygens_on_Hf": 0.33}}, "Si_O_Si_bridges": 43, "oxygens_on_one_Si": 10, "O_O_bonds": 0}, "structure_from_the_learned_potentials": {"cell_angstrom": [10.5, 10.5, 30.0], "elements": "O Si Si Si O O O Si O O O Si Si O Si O Si Si Si O Si O O Si O O O Si Si O O O O O Si O O Si O O Si O O O O Si O O Si O O O O Si O Si O O O Si Si O O Si O O O O O O O O O O O O O O O Hf O O O Hf O O O Hf O O Hf O Hf O O O O Hf O O O Hf O O Hf O O Hf Hf Hf O O O Hf O Hf O O O O O Hf Hf Hf Hf O O O Hf Hf O O Hf O O O Hf Hf Hf O Hf O O O Nb O O O Nb O O O Nb Nb Sn O O O O O O Nb O Sn O O O Nb O O O", "tags": "001111000001101110010001101001100011101001111100110101001111100011011110122121111112121212212111211222211221211221212212121221111222122211212221111111111111111111111111111", "positions_angstrom": [[3.377, 3.662, 6.017], [4.443, 4.417, 7.001], [7.332, 6.782, 9.058], [2.727, 3.581, 12.177], [9.021, 9.746, 16.642], [0.734, 6.952, 12.408], [4.053, 10.207, 8.466], [3.452, 9.07, 7.463], [10.32, 10.194, 5.831], [0.429, 7.787, 7.114], [9.6, 4.135, 7.329], [3.797, 9.219, 12.245], [5.082, 0.064, 9.644], [0.727, 4.237, 5.374], [5.463, 5.694, 15.718], [5.127, 1.673, 9.62], [0.944, 8.24, 11.43], [1.226, 7.245, 8.463], [0.24, 4.218, 8.447], [4.264, 5.887, 14.629], [5.361, 7.169, 6.946], [0.87, 9.965, 8.286], [9.397, 2.346, 5.34], [8.963, 9.257, 12.666], [0.671, 1.381, 10.144], [4.699, 8.564, 6.559], [9.18, 10.468, 13.692], [9.644, 3.925, 5.742], [10.428, 0.563, 8.961], [2.28, 9.087, 11.716], [9.063, 10.498, 9.545], [4.219, 6.012, 6.879], [7.773, 5.666, 7.973], [6.551, 6.678, 5.954], [7.908, 2.561, 12.607], [1.588, 5.518, 17.229], [10.221, 3.771, 9.898], [0.819, 9.331, 6.786], [9.168, 2.096, 11.683], [2.749, 7.837, 8.301], [1.814, 3.294, 6.22], [8.289, 8.063, 9.265], [1.116, 3.23, 12.098], [3.476, 2.757, 13.347], [5.697, 5.664, 12.525], [4.241, 6.121, 13.024], [6.019, 4.172, 6.609], [0.948, 5.666, 8.559], [7.914, 9.485, 9.968], [6.556, 10.035, 9.314], [9.992, 1.498, 7.708], [10.269, 9.286, 11.723], [1.41, 1.772, 5.81], [4.566, 3.159, 9.827], [2.364, 9.515, 6.335], [7.235, 5.285, 6.464], [4.026, 10.227, 13.499], [3.109, 5.172, 12.326], [0.773, 7.769, 9.911], [0.057, 2.62, 11.009], [6.61, 4.973, 11.423], [4.112, 3.984, 8.526], [5.928, 7.349, 8.474], [10.37, 1.303, 6.126], [5.756, 3.995, 10.493], [7.727, 4.109, 12.182], [1.483, 3.366, 7.818], [7.74, 9.391, 11.589], [4.646, 9.876, 11.032], [7.278, 6.107, 10.51], [4.159, 7.691, 12.658], [8.346, 4.826, 5.347], [10.168, 1.387, 19.168], [3.342, 5.318, 22.842], [10.341, 0.066, 22.839], [8.524, 1.527, 21.031], [6.841, 7.845, 22.652], [8.04, 2.106, 16.592], [5.044, 4.066, 20.884], [3.37, 8.106, 20.554], [5.094, 6.759, 21.01], [1.787, 1.382, 20.793], [5.24, 9.213, 20.56], [10.342, 3.844, 24.228], [8.566, 9.375, 21.055], [8.59, 2.55, 24.599], [8.135, 4.7, 17.374], [1.592, 1.18, 23.122], [0.143, 7.021, 18.837], [5.091, 7.802, 24.608], [3.342, 3.842, 24.225], [3.281, 9.7, 19.224], [5.093, 1.179, 23.122], [3.386, 6.712, 19.124], [1.548, 6.7, 20.996], [8.635, 7.368, 17.445], [3.34, 2.591, 22.639], [4.496, 2.966, 17.182], [5.016, 1.432, 20.958], [1.595, 4.99, 24.659], [3.342, 0.064, 22.836], [8.592, 6.436, 23.139], [1.591, 2.55, 24.593], [2.712, 2.99, 16.288], [1.68, 5.422, 19.287], [8.592, 10.246, 24.656], [10.342, 5.32, 22.846], [6.869, 7.908, 20.539], [10.341, 9.099, 24.235], [1.402, 0.033, 19.244], [6.799, 9.906, 15.268], [5.092, 2.548, 24.594], [10.334, 2.595, 22.641], [8.78, 5.758, 18.88], [5.092, 4.989, 24.658], [10.358, 8.052, 20.625], [10.333, 7.846, 22.653], [8.589, 7.803, 24.614], [10.264, 3.483, 16.084], [6.84, 2.593, 22.639], [6.872, 1.094, 19.174], [8.591, 1.183, 23.125], [6.674, 2.813, 20.436], [5.094, 6.431, 23.136], [6.843, 3.842, 24.227], [8.693, 6.75, 20.857], [5.37, 9.745, 17.546], [1.506, 9.21, 20.761], [7.015, 8.676, 16.813], [3.342, 9.098, 24.231], [6.844, 5.318, 22.844], [1.593, 10.245, 24.653], [10.192, 3.009, 20.452], [5.091, 10.245, 24.654], [1.589, 7.803, 24.606], [8.594, 4.991, 24.66], [5.006, 5.353, 19.265], [3.348, 2.77, 20.522], [6.842, 9.097, 24.234], [10.379, 4.448, 19.018], [1.592, 6.432, 23.136], [6.843, 0.065, 22.839], [3.339, 7.843, 22.651], [6.767, 6.402, 19.137], [10.333, 8.426, 17.159], [1.264, 5.274, 14.378], [8.92, 7.839, 13.47], [4.75, 5.065, 17.051], [10.269, 6.554, 14.026], [6.525, 4.539, 15.244], [5.215, 1.94, 15.663], [7.364, 9.146, 18.922], [8.28, 3.85, 15.782], [1.404, 4.266, 15.935], [4.888, 1.454, 13.804], [1.563, 3.92, 20.758], [3.256, 3.072, 10.742], [10.068, 9.446, 19.11], [1.29, 9.581, 17.396], [3.28, 4.093, 18.927], [9.073, 5.257, 14.515], [8.546, 0.148, 19.636], [3.869, 1.587, 18.658], [8.276, 0.678, 15.258], [8.336, 3.999, 20.301], [5.928, 3.507, 18.648], [0.295, 7.623, 15.531], [5.054, 0.05, 19.124], [6.117, 7.108, 16.092], [6.487, 1.728, 12.608], [8.373, 2.483, 14.162]]}, "structure_after_r2SCAN": {"cell_angstrom": [10.5, 10.5, 30.0], "elements": "O Si Si Si O O O Si O O O Si Si O Si O Si Si Si O Si O O Si O O O Si Si O O O O O Si O O Si O O Si O O O O Si O O Si O O O O Si O Si O O O Si Si O O Si O O O O O O O O O O O O O O O Hf O O O Hf O O O Hf O O Hf O Hf O O O O Hf O O O Hf O O Hf O O Hf Hf Hf O O O Hf O Hf O O O O O Hf Hf Hf Hf O O O Hf Hf O O Hf O O O Hf Hf Hf O Hf O O O Nb O O O Nb O O O Nb Nb Sn O O O O O O Nb O Sn O O O Nb O O O", "tags": "001111000001101110010001101001100011101001111100110101001111100011011110122121111112121212212111211222211221211221212212121221111222122211212221111111111111111111111111111", "positions_angstrom": [[3.377, 3.662, 6.017], [4.443, 4.417, 7.001], [7.319, 6.771, 9.065], [2.661, 3.606, 12.204], [8.856, 9.864, 16.686], [0.67, 7.034, 12.457], [4.053, 10.207, 8.466], [3.452, 9.07, 7.463], [10.32, 10.194, 5.831], [0.429, 7.787, 7.114], [9.6, 4.135, 7.329], [3.736, 9.246, 12.256], [5.049, 0.059, 9.668], [0.727, 4.237, 5.374], [5.371, 5.825, 15.803], [5.018, 1.665, 9.726], [0.888, 8.287, 11.43], [1.226, 7.245, 8.463], [0.24, 4.218, 8.447], [4.2, 5.942, 14.682], [5.361, 7.169, 6.946], [0.87, 9.965, 8.286], [9.397, 2.346, 5.34], [8.886, 9.316, 12.661], [0.629, 1.384, 10.172], [4.699, 8.564, 6.559], [9.041, 10.518, 13.71], [9.644, 3.925, 5.742], [10.428, 0.563, 8.961], [2.225, 9.14, 11.704], [9.058, 10.49, 9.529], [4.219, 6.012, 6.879], [7.773, 5.666, 7.973], [6.551, 6.678, 5.954], [7.873, 2.62, 12.66], [1.413, 5.704, 17.361], [10.214, 3.778, 9.902], [0.819, 9.331, 6.786], [9.109, 2.153, 11.705], [2.749, 7.837, 8.301], [1.814, 3.294, 6.22], [8.264, 8.059, 9.291], [1.057, 3.231, 12.142], [3.45, 2.764, 13.336], [5.6, 5.724, 12.527], [4.153, 6.158, 13.072], [6.019, 4.172, 6.609], [0.948, 5.666, 8.559], [7.886, 9.503, 9.945], [6.535, 10.083, 9.303], [9.992, 1.498, 7.708], [10.216, 9.334, 11.754], [1.41, 1.772, 5.81], [4.495, 3.173, 9.856], [2.364, 9.515, 6.335], [7.235, 5.285, 6.464], [3.952, 10.284, 13.492], [3.013, 5.195, 12.416], [0.751, 7.779, 9.917], [0.015, 2.633, 11.026], [6.524, 4.997, 11.453], [4.112, 3.984, 8.526], [5.928, 7.349, 8.474], [10.37, 1.303, 6.126], [5.685, 3.978, 10.56], [7.638, 4.161, 12.251], [1.483, 3.366, 7.818], [7.689, 9.435, 11.566], [4.634, 9.811, 11.035], [7.221, 6.091, 10.514], [4.042, 7.729, 12.734], [8.346, 4.826, 5.347], [9.945, 1.537, 19.293], [3.126, 5.508, 22.964], [10.125, 0.257, 22.961], [8.314, 1.703, 21.154], [6.625, 8.035, 22.774], [7.938, 2.211, 16.616], [4.846, 4.239, 20.998], [3.162, 8.295, 20.675], [4.885, 6.937, 21.129], [1.564, 1.574, 20.883], [5.032, 9.382, 20.663], [10.126, 4.034, 24.349], [8.345, 9.561, 21.202], [8.374, 2.74, 24.721], [8.07, 4.828, 17.444], [1.375, 1.37, 23.243], [-0.062, 7.156, 18.962], [4.874, 7.992, 24.729], [3.126, 4.032, 24.346], [3.066, 9.903, 19.368], [4.877, 1.369, 23.243], [3.186, 6.903, 19.253], [1.335, 6.88, 21.121], [8.441, 7.539, 17.582], [3.124, 2.781, 22.76], [4.426, 3.124, 17.236], [4.809, 1.602, 21.078], [1.379, 5.18, 24.78], [3.125, 0.254, 22.958], [8.375, 6.626, 23.261], [1.375, 2.74, 24.714], [2.655, 3.205, 16.36], [1.489, 5.59, 19.414], [8.376, 10.436, 24.777], [10.126, 5.51, 22.968], [6.654, 8.068, 20.65], [10.124, 9.289, 24.356], [1.162, 0.181, 19.366], [6.617, 10.097, 15.358], [4.875, 2.739, 24.715], [10.118, 2.785, 22.762], [8.579, 5.892, 18.98], [4.876, 5.179, 24.779], [10.146, 8.198, 20.739], [10.116, 8.036, 22.774], [8.373, 7.993, 24.736], [10.197, 3.618, 16.182], [6.624, 2.783, 22.761], [6.674, 1.254, 19.293], [8.375, 1.373, 23.246], [6.483, 2.987, 20.549], [4.878, 6.621, 23.257], [6.627, 4.032, 24.349], [8.477, 6.932, 20.981], [5.165, 9.862, 17.661], [1.277, 9.384, 20.888], [6.83, 8.85, 16.901], [3.126, 9.288, 24.352], [6.627, 5.508, 22.966], [1.377, 10.435, 24.774], [10.016, 3.164, 20.573], [4.874, 10.435, 24.775], [1.373, 7.993, 24.728], [8.377, 5.181, 24.781], [4.805, 5.524, 19.373], [3.159, 2.947, 20.628], [6.626, 9.287, 24.355], [10.2, 4.596, 19.163], [1.376, 6.622, 23.257], [6.626, 0.255, 22.961], [3.123, 8.033, 22.772], [6.57, 6.556, 19.252], [10.149, 8.526, 17.243], [1.195, 5.444, 14.493], [8.811, 7.906, 13.479], [4.638, 5.236, 17.149], [10.166, 6.661, 14.053], [6.448, 4.669, 15.368], [5.102, 2.07, 15.719], [7.168, 9.299, 19.042], [8.216, 3.959, 15.844], [1.313, 4.456, 16.048], [4.839, 1.478, 13.87], [1.388, 4.099, 20.896], [3.155, 3.175, 10.733], [9.835, 9.588, 19.228], [1.081, 9.688, 17.535], [3.096, 4.273, 19.046], [9.002, 5.325, 14.545], [8.337, 0.296, 19.776], [3.75, 1.779, 18.731], [8.175, 0.775, 15.275], [8.151, 4.165, 20.428], [5.78, 3.696, 18.776], [0.084, 7.731, 15.608], [4.858, 0.218, 19.221], [6.006, 7.262, 16.142], [6.471, 1.753, 12.734], [8.377, 2.582, 14.213]]}, "run_times": ["melt and quench of 2 cells with the learned potential PET-MAD, 64 runs (171 atoms): 3,361 to 6,929 s each on 4 vCPUs (AMD EPYC, Intel Xeon).", "r²SCAN relaxation, 128 runs (171 atoms): 155 to 892 s each on 16 vCPUs (AMD EPYC, Intel Xeon).", "HSE06 single point, 4 runs (171 atoms): 633 to 824 s each on 16 vCPUs (AMD EPYC, Intel Xeon)."]}